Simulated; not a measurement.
{"formula": "SiS2", "space_group": "Ibam", "property": "point defect", "of": {"defect": "Cl on S's site"}, "method": {"name": "HSE06 supercell at one k-point, with the atoms held where r²SCAN+rVV10 left them after a search in PBEsol, and corrected for its size", "program": "VASP 6.6.1, with our DFT code for the band gap and the permittivities, and pydefect 0.10.1 for the correction", "known_error": "Twenty donors' levels were 0.13 eV from measured ones on average, but the eight deeper than 0.1 eV were 0.3 off and the worst 1.2."}, "notes": ["Charges from +1 to −1 were calculated, in a supercell of 48 atoms whose images lie 11.0 Å apart. There, at one mean-value k-point, away from Γ, VASP relaxed nine defect structures with PBEsol, and then, with r²SCAN+rVV10, the best at each charge that the defect held. A relaxation stops, often at its first step in the second functional, once it is predicted to gain under 4 meV more in the first or 8 meV in the second, and that gain is counted. One that runs out of steps may have up to 50 meV left. The size correction (after Kumagai and Oba) uses a static permittivity of 3.7 to 7.7 by axis.", "Only the nearest neighbours are listed, so longer bonds may be left out.", "The remaining notes are on the crystal's structure and ground state.", "The crystal lies 7 meV per atom above another structure of this formula, one from the Materials Project in space group P2_1/c, whose strongest bonds, judged by their lengths, form layers.", "A real form can lie above another if it is made at high pressure or temperature. DFT can also misrank two forms, as r²SCAN puts rutile above anatase, and hcp Co above bcc.", "The gap in r²SCAN+rVV10 is typically 20 to 30% too narrow, by our tests."], "caution": "Some of these results are doubtful; see the notes after them.", "structure": {"cell": {"a": 5.537, "b": 9.543, "c": 5.524}, "sites": [["Si", "4a", 0, 0, 0.25], ["S", "8j", 0.211, 0.1184, 0]], "relaxed_in": "r²SCAN+rVV10", "starting_structure": "a measured one from the Crystallography Open Database"}, "values": {"host_band_gap_eV": 3.84, "stable_charges": [1, 0, -1], "transition_levels": [{"charges": "+1/0", "above_valence_band_eV": 2.08, "below_conduction_band_eV": 1.76}, {"charges": "0/-1", "above_valence_band_eV": 2.85, "below_conduction_band_eV": 0.99}]}, "ground_state": {"method": "r²SCAN+rVV10", "program": "our DFT code", "energy_above_hull_meV_per_atom": 7, "magnetic_order": "none"}, "notes_on_the_results": {"notes": ["VASP then ran HSE06 on three of the defect's structures and on the perfect cell, with the atoms held. Those are the states that were stable in r²SCAN or might become so, and the hybrid hasn't tested any other charge. The valence-band top is the perfect cell's highest level, moved by r²SCAN's step from its k-point to the true top, and the gap of 3.8 eV is HSE06's by our DFT code.", "As the Fermi level rises through the gap, the defect's charge goes from +1 to 0, then −1. (+1/0) lies 2.08 eV above the valence-band top and 1.76 eV below the conduction-band bottom. (0/−1) lies 2.85 eV above the valence-band top and 0.99 eV below the conduction-band bottom.", "Counting from the valence-band top, the study from r²SCAN+rVV10's energies, in the same gap, has (+1/0) at 2.00 eV; (0/−1) at 2.89 eV.", "At a charge of +1, it has 2 Si at 2.23 Å, where S had 2 Si at 2.13 Å. At a charge of 0, with one unpaired electron and 51% of the atoms' spin on one Si, it has 1 Si at 2.07 Å, where S had 2 Si at 2.13 Å, and lies 0.6 Å off the site. At a charge of −1, it has 1 Si at 2.07 Å, where S had 2 Si at 2.13 Å, and lies 1.1 Å off the site, and one Si atom has moved 1.0 Å off its site.", "HSE06 often makes so wide a gap too narrow, by a few tenths of an eV or, in the widest, by over 2 eV, so levels may lie further from one edge or both than is given, and one just inside the true gap may be missed."]}, "run_times": {"this_property": ["Our DFT code, r²SCAN single point, 2 runs (6 atoms): 6 s (72 k-points) and 8 s (245 k-points) on 4 vCPUs (AMD EPYC).", "Our DFT code, r²SCAN single point with band energies, 3 runs (6 atoms): from 6 s (72 k-points, bands at 18 k-points) to 11 s (72 k-points, bands at 97 k-points) on 4 vCPUs (AMD EPYC), summing to 24 s.", "Our DFT code, HSE06 single point with band energies (6 atoms, 32 k-points, bands at 2 k-points): 6 s on 16 vCPUs (AMD EPYC).", "Our DFT code, r²SCAN DFPT Γ-point phonons, permittivity and Born charges with their ground state (6 atoms, 72 k-points, further k-points of its own for the field's response): 10 s on 16 vCPUs (AMD EPYC).", "pydefect, finite-size charge corrections, 10 runs: 2 to 3 s each on 4 vCPUs, summing to 25 s.", "Its runs, timed or not, include those on the perfect crystal, and the semilocal search for the defect's structures."]}}